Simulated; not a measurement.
{"formula": "HoPO4", "space_group": "I4_1/amd", "property": "the optical frequencies, with the atoms that move in each", "method": {"name": "lattice dynamics at Γ, starting from the crystal as relaxed in vdW-DF2", "program": "VASP 6.6.1", "run_in": "vdW-DF2", "as_run": ["VASP calculated the vibrations at Γ from displacements in vdW-DF2, for the relaxed crystal."], "in_general": "The harmonic frequencies at the zone centre of the primitive cell are calculated in the ground state's own method and magnetic order, for a metal or an insulator. They leave out the longitudinal shift, anharmonicity and the rest of the zone, so they can't show that a crystal is stable. Against 15 or more crystals' measurements, r²SCAN's and HSE06's highest frequency was typically 2 or 3% off, more if soft. Our DFT code gives the force constants, or VASP the forces on displaced atoms, from which our own scripts take them. The scripts impose the crystal's symmetry and the acoustic sum rule, and find the modes.", "caveats": ["Our PAW files hold the 4f electrons of Ho in the core, as those of a trivalent ion, so its 4f moments and levels are left out unless a method treats that shell by name."]}, "notes": ["VASP calculated the vibrations at Γ from displacements in vdW-DF2, for the relaxed crystal."], "values": {"lowest_optical_vibration_at_Γ_in_cm⁻¹": 118, "highest_vibration_at_Γ_without_the_longitudinal_shift_in_cm⁻¹": 965}, "structure": {"origin_choice": 2, "cell": {"a": 6.996, "c": 6.154}, "sites": [["Ho", "4a", 0, 0.75, 0.125], ["P", "4b", 0, 0.25, 0.375], ["O", "16h", 0, 0.0755, 0.2155]], "relaxed_in": "vdW-DF2", "starting_structure": "a measured one from the Crystallography Open Database"}, "notes_on_the_results": {"notes": ["Optical vibrations at Γ in cm⁻¹, each with the element that has the largest share of its kinetic energy: 118 (100% O), 126 (×2, 79% Ho), 133 (95% Ho), 178 (×2, 77% O), 188 (×2, 48% O), 223 (100% O), 248 (55% O), 283 (×2, 73% O), 294 (67% O), 309 (100% O), 320 (×2, 97% O), 396 (100% O), 461 (100% O), 488 (×2, 72% O), 528 (100% O), 544 (×2, 79% O), 602 (66% O), 626 (70% O), 898 (×2, 58% O), 905 (100% O), 917 (100% O), 929 (×2, 58% O), 964 (55% O), 965 (61% O). In a polar crystal these are the transverse frequencies.", "Each element's frequency in cm⁻¹, if one of its atoms moved in every primitive cell, all in step, with the other atoms held, as a root mean square over sites and directions: Ho 145, P 678 and O 552. The root mean square of all the frequencies at Γ, with the three acoustic ones as zero, is 532 cm⁻¹."]}, "run_times": {"this_calculation": ["VASP, vdW-DF2 forces in one displaced cell for Γ phonons, 8 runs (12 atoms, 4×4×4 k-mesh): 78 s to 2.7 min each on 16 vCPUs, summing to 16 min."]}}